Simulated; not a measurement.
{"formula": "Ba2Pd4Ge3Sb", "space_group": "P-4m2", "property": "orbital make-up of the electronic states", "method": {"name": "r²SCAN, with Löwdin's projections of the states", "program": "our DFT code", "known_error": "In our tests on 61 crystals, our DFT code and VASP agreed within 0.05 eV on a centre and 1 point on a share nine times in ten, but another choice of orbitals often changes a share by 10 to 60% of itself, and typically moves a centre by 0.1 eV, or by 0.3 for an early metal's d and 0.7 for a metal's p."}, "notes": ["Our DFT code projects the states on free atoms' orbitals, made orthogonal by Löwdin's method, and our own script averages over energy, so counts and shares are approximate.", "A shell's centre is the mean energy of the middle 80% of its filled states, over all its element's atoms, and its marks are the means around their 10% and 90% points. Its count includes its share of the bonds, so a formally empty shell has one too.", "Energies are from the Fermi level, and states are counted down to −12 eV, or −17 for Ba 5p, Ge 4s, Ge 4p, Sb 5s and Sb 5p. A shell may have gaps between its marks, so its centre is a mean and needn't be a level. Weight in a distant band can pull a mark far out, and the centre too.", "Densities of states are of both spins, and are converged to about 5%, except beside narrow peaks and in dips. Those at the Fermi level are averaged over about 0.1 eV, so beside a steep edge they take in its tail.", "The rest of the states lies in shells that aren't named, such as most elements' outer s, or in no orbital, as between the atoms. Most metals' empty p shells aren't projected on, so their neighbours' counts and shares take in part of that weight.", "The empty d shell of Ba is projected on for the shares, and not for the counts.", "The d shell of Ba is wide enough to take in part of the neighbours' states, so its weight at the Fermi level can be too high.", "These states are calculated without spin–orbit coupling, which would split Ba 5p and Sb 5p."], "values": {"filled_shells": {"Ba 5p": {"electrons_per_atom": 6.0, "centre_eV": -13.36, "lower_mark_eV": -13.6, "upper_mark_eV": -12.0}, "Pd 4d": {"electrons_per_atom": 9.3, "centre_eV": -3.28, "lower_mark_eV": -4.5, "upper_mark_eV": -1.8}, "Ge 4s": {"electrons_per_atom": 1.6, "centre_eV": -8.44, "lower_mark_eV": -9.7, "upper_mark_eV": -2.7}, "Ge 4p": {"electrons_per_atom": 3.0, "centre_eV": -2.84, "lower_mark_eV": -5.5, "upper_mark_eV": -0.4}, "Sb 5s": {"electrons_per_atom": 1.7, "centre_eV": -9.48, "lower_mark_eV": -11.2, "upper_mark_eV": -3.7}, "Sb 5p": {"electrons_per_atom": 3.6, "centre_eV": -3.11, "lower_mark_eV": -6.3, "upper_mark_eV": -0.6}}, "states_at_the_fermi_level_per_eV_per_atom": 0.52, "mean_states_per_eV_per_atom_in_ranges_from_the_fermi_level": {"−1.5 to 0 eV": 0.55, "−0.3 to 0 eV": 0.47, "0 to 0.3 eV": 0.45, "0 to 1.5 eV": 0.42}, "shares_at_the_fermi_level_percent": {"Ge 4p": 40, "Pd 4d": 22, "Ba 5d": 19, "Sb 5p": 8, "Ge 4s": 3, "the rest": 6}, "states_at_the_fermi_level_per_eV_per_atom_of_its_element": {"Ba 5d": 0.49, "Pd 4d": 0.29, "Ge 4s": 0.055, "Ge 4p": 0.7, "Sb 5s": 0.025, "Sb 5p": 0.44}}, "structure": {"cell": {"a": 4.621, "c": 10.286}, "sites": [["Ba", "2g", 0, 0.5, 0.2471], ["Pd", "1a", 0, 0, 0], ["Pd", "1b", 0.5, 0.5, 0], ["Pd", "2g", 0, 0.5, 0.6348], ["Ge", "1c", 0.5, 0.5, 0.5], ["Ge", "2g", 0, 0.5, 0.8904], ["Sb", "1d", 0, 0, 0.5]], "relaxed_in": "r²SCAN", "starting_structure": "a calculated one from the Alexandria database"}, "ground_state": {"method": "r²SCAN", "program": "our DFT code", "energy_above_hull_meV_per_atom": 55, "magnetic_order": "none"}, "notes_on_the_results": {"notes": ["Within 1.5 eV of the Fermi level the density of states, per eV and atom and averaged over about 0.1 eV, is highest (0.70) at −1.05 eV. Within 1.5 eV of the Fermi level it is lowest (0.28) at +1.30 eV."]}, "run_times": {"this_property": ["Our DFT code, r²SCAN single point with density of states, 2 runs (10 atoms, 256 k-points, 1,372-point k-mesh for the density of states): 40 to 45 s each on 16 vCPUs (AMD EPYC).", "Of these, the runs added for the analysis of the shells (methods run: r²SCAN) used 12 vCPU-minutes.", "Of these, the runs added for the analysis of the Fermi level (methods run: r²SCAN) used 11 vCPU-minutes.", "A calculation may also rest on runs that weren't added for it."]}}